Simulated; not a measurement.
{"formula": "Y3Co7B2", "space_group": "R-3m", "property": "relaxed structure and formation energy", "method": {"name": "r²SCAN", "program": "dft", "known_error": "On magnetic metals in our tests, it missed measured formation enthalpies by 0.08 eV per atom and volumes by 2% on average. Its competing phases and elements may have used any of our builds. Put on one zero, their energies agreed within 0.13 meV per atom in nine of ten, but about one magnetic run in fifty ended in another state."}, "notes": ["A learned potential took the relaxation's first steps, and DFT finished it. No distortion of lower symmetry was looked for, except any that an order of spins or orbitals brings, so the crystal may be unstable against one.", "The hull is built from a list of measured and predicted phases of these elements, in the same method. Most of those were relaxed by a learned potential and then loosely by DFT, which in a few left the potential's cell as it was.", "In our tests the cohesive energies of 22 transition metals missed by 0.4 eV per atom on average, and a compound carries its elements' errors in proportion.", "The states at the Fermi level are averaged over about 0.1 eV.", "A label such as Y1 counts that element's sites, in the structure's order.", "The formation energy is relative to hcp Y (ferromagnetic in r²SCAN, unlike the real metal; the moments lower that metal by about 40 meV per Y atom), ferromagnetic fcc Co (lower in r²SCAN than its usual form) and α-rhombohedral B.", "r²SCAN puts the magnetic metals Cr, Fe and Co too low in energy beside many of their compounds, so one that has been made can seem unstable, most of all where that element is among its competing phases. In our tests, the formation energies of CoSb, Co₂P, Zr₂Co, HfCo₂, FeGe, FeSi and Cr₃Si lay about 0.1 to 0.2 eV per atom above measured ones, but those of Pt's alloys with Cr or Fe (CrPt₃, FePt, FePt₃ and Fe₃Pt) lay about as far below.", "r²SCAN can give a metal moments that are too large, or that the real one lacks, and can choose the wrong order."], "values": {"formation_energy_eV_per_atom": -0.224, "energy_above_hull_meV_per_atom": 76, "cohesive_energy_eV_per_atom": 5.04, "band_gap_eV": 0.0, "states_at_fermi_level_per_eV_per_atom": 0.34, "unenhanced_sommerfeld_coefficient_mJ_per_K2_per_mol_of_atoms": 0.8, "density_g_per_cm3": 7.34, "volume_Å3_per_atom": 13.22, "magnetic_order": "antiferromagnetic", "kind_of_order_is_decided_in_this_method": true, "net_moment_μB_per_formula_unit": 0.0, "dimensions_of_bonding": 3, "is_polar": false, "nearest_neighbours_Å": {"Co–B": 2.04, "Co–Co": 2.5, "Y–Co": 2.93}, "neighbours": {"Y1": "12 Co at 2.93 Å, 6 B at 2.93 Å and 2 Y at 3.09 Å", "Y2": "12 Co (3 at 2.95, 3 at 2.97 and 6 at 3.02 Å) and 4 Y (3 at 3.07 and 1 at 3.09 Å)", "Co1": "6 Co at 2.54 Å and 6 Y at 2.97 Å [icosahedron]", "Co2": "2 B at 2.04 and 2.10 Å (90° apart), 5 Co (2 at 2.50, 1 at 2.54 and 2 at 2.58 Å) and 5 Y (2 at 2.93, 1 at 2.95 and 2 at 3.02 Å) [1 more Co at 2.92 Å]", "B": "6 Co (3 at 2.04 and 3 at 2.10 Å) and 3 Y at 2.93 Å [BCo₆Y₃ tricapped trigonal prism]"}, "lowest_mixture_of_other_formulas": [{"formula": "Y3Co8", "space_group": "Im-3m", "share_of_atoms": 0.573, "formation_energy_eV_per_atom": -0.14, "structure_is_by_analogy": true}, {"formula": "YCo2B2", "space_group": "I4/mmm", "share_of_atoms": 0.365, "formation_energy_eV_per_atom": -0.526, "structure_is_from": "the Materials Project"}, {"formula": "YCoB", "space_group": "P4/nmm", "share_of_atoms": 0.062, "formation_energy_eV_per_atom": -0.463, "structure_is_from": "Alexandria"}], "energy_above_that_mixture_meV_per_atom": 76}, "structure": {"cell": {"a": 5.076, "c": 21.321}, "sites": [["Y", "3a", 0, 0, 0], ["Y", "6c", 0, 0, 0.1451], ["Co", "3b", 0, 0, 0.5], ["Co", "18h", 0.1641, 0.8359, 0.4019], ["B", "6c", 0, 0, 0.33]], "relaxed_in": "r²SCAN", "before_relaxation": {"source": "a calculated one from the Alexandria database", "space_group": "R-3m", "cell": {"a": 5.075, "c": 21.201}, "sites": [["Y", "3a", 0, 0, 0], ["Y", "6c", 0, 0, 0.1439], ["Co", "3b", 0, 0, 0.5], ["Co", "18h", 0.1645, 0.8355, 0.4017], ["B", "6c", 0, 0, 0.3323]]}}, "notes_on_the_results": {"notes": ["Another structure of this formula, one built by analogy with a form of Y₃Ni₇B₂, in space group P6_3/mmc, lies 15 meV per atom above the crystal."]}, "run_times": {"relaxation_and_ground_state": ["The learned potential PET-OMat, first guess at the structure, which DFT may not use (12 atoms): 10 s on 4 vCPUs (AMD EPYC).", "r²SCAN single point, 7 runs (12 atoms): from 10 s (320 k-points, light settings) to 44 s (320 k-points, spin-polarised, light settings) on 4 vCPUs, summing to 2.5 min.", "r²SCAN single point, 19 runs (spin-polarised): from 11 s (12 atoms, 392 k-points, light settings) to 1.9 min (12 atoms, 320 k-points, light settings) on 16 vCPUs, summing to 10 min.", "r²SCAN relaxation, 8 runs (spin-polarised): from 16 s (12 atoms, 256 k-points, 7 steps) to 2.2 min (24 atoms, 120 k-points, 8 steps) on 16 vCPUs, summing to 7.9 min.", "r²SCAN single point with band energies (24 atoms, 392 k-points, bands at 88 k-points, spin-polarised): 76 s on 16 vCPUs (AMD EPYC).", "Together these used 5.4 vCPU-hours."]}}